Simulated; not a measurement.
{"formula": "NaCeSe2", "space_group": "R-3m", "property": "a calculation that gave no result", "of": {"calculation": "the phonons' Boltzmann equation", "settings": {"functional": "r2SCAN", "temperature": 300, "grain": 100}}, "method": {"name": "the phonons' Boltzmann equation, for the crystal as relaxed in r²SCAN+rVV10", "program": "dft"}, "notes": ["The remaining notes are on the crystal's structure and ground state.", "r²SCAN leaves the 4f electron of trivalent Ce at the Fermi level, which can make an insulator a metal. A partly filled 4f shell has several states in r²SCAN, and a calculation can end in one that is up to 0.1 eV per atom above the lowest.", "r²SCAN+rVV10 can choose the wrong magnetic order, or give one to a crystal that really has none."], "caution": "The crystal's structure or ground state is in some doubt; see the notes after the results.", "structure": {"cell": {"a": 4.301, "c": 20.525}, "sites": [["Na", "3a", 0, 0, 0], ["Ce", "3b", 0, 0, 0.5], ["Se", "6c", 0, 0, 0.2467]], "relaxed_in": "r²SCAN+rVV10", "starting_structure": "a calculated one from the Materials Project"}, "ground_state": {"method": "r²SCAN+rVV10", "program": "dft", "energy_above_hull_meV_per_atom": 0, "magnetic_order": "ferromagnetic", "kind_of_order_is_decided_in_this_method": false}, "notes_on_the_results": {"notes": ["The conductivity isn't settled, since in 1 of the first 2 pairs of displaced supercells the electrons settled with other magnetic moments than the crystal's at rest.", "The remaining notes are on the crystal's structure and ground state.", "The magnetic order is undecided, since the lowest states are too close to rank with confidence.", "The gap depends on the order: in r²SCAN+rVV10 and on the same k-points, another state, with opposed spins and no net moment, has a gap that is 0.09 eV wider.", "Beside the open 4f shell of trivalent Ce, the gap in r²SCAN+rVV10 usually opens at the 4f levels, and one of this size was typically a third of HSE06's in our tests."]}, "run_times": {"this_calculation": ["Drawing of randomly displaced supercells: 1 s on 4 vCPUs (AMD EPYC).", "r²SCAN+rVV10 single point, 4 runs (32 atoms, 2×2×2 k-mesh, spin-polarised): 21 to 33 min each on 16 vCPUs (AMD EPYC), summing to 1.8 h.", "Together these used 28 vCPU-hours."]}}